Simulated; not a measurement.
{"title": "2 N (adatoms) → N₂(g), at two adatoms in neighbouring hollows (bare N and bare N) on InN(0001) with N adatoms", "sort": "desorption of a group V dimer", "process": "epitaxy on InN from the vapour, or its doping, pretreatment or contamination", "equation": "2 N (adatoms) → N₂(g)", "surface": "InN(0001) with N adatoms: the face that ends in In, with one adatom to four top atoms. One is moved from the 2×2 pattern to the hollow beside another, at a cost that isn't counted. It is clean. The site is two adatoms in neighbouring hollows (N and N), which are bare.", "series": [{"series": "desorption of a group V dimer, as the crystal changes (reaction: 2 N (adatoms) → N₂(g); face: (0001) with N adatoms; cover of the other sites: none; at two adatoms in neighbouring hollows (bare N and bare N))", "what_changes": "the crystal", "here": "InN"}], "method": {"slab": "The slab has 8 atomic layers, and was built at the bulk's r²SCAN+rVV10 lattice constants. Its lowest two layers are held, as is the underside's ending of H on three dangling bonds in four and BF₃ on the fourth. The top's reconstruction and cover were chosen, and weren't tested against others. For this record DFT relaxed all but the 45 held atoms of the slab's 120 (In₄₈B₃N₅₁H₉F₉), in a periodic cell of 12.25 by 12.25 Å at 120° (1.30 nm²) that is 27.5 Å high.", "dft": "Plane-wave PAW DFT in our DFT code, with a cutoff of 570 eV (around which the plane waves fade out), a 2×2 mesh of k-points shifted from Γ by 0.5 and 0.5 of a step, Gaussian smearing of 0.02 eV and a dipole correction. Each gas is one molecule in a box, at the same cutoff. Structures were converged on r²SCAN+rVV10's own forces, to 0.03 eV/Å unless a doubt says otherwise, by our optimiser, in which a learned potential only chooses the next point. Each energy is then a single point with a search for lower electronic states, magnetic ones included. The values in HSE06-D3(BJ), rev-vdW-DF2 and RPBE are such single points on r²SCAN+rVV10's structures, and not those methods' own minima or saddles. RPBE has no dispersion term, so can put a state that dispersion binds, as it does a large adsorbed molecule, far too high.", "search": "Paths were searched with the potential PET-MAD (PET-MAD-S 1.6, learned from r²SCAN without spin), with D3(BJ) added. From 1 choice of reacting atoms it relaxed 95 poses with the bonds half made, tried to climb from 1 of them to saddles, and drove the bonds from 10 other starts, and found 10 paths, repeats included. 3 of the lowest paths were then tried in DFT. The record gives one that runs downhill from the gas if there is one, and otherwise the lowest, preferring those without side reactions. Each saddle has a negative curvature in DFT, and was followed down on both sides. A lower path, or another reaction altogether, may exist.", "zero_point_terms": "They are harmonic, from the vibrations of 16 atoms at and around the reacting bonds, with all the others held. Each is for r²SCAN+rVV10's own states, and needn't suit a method whose value is between others.", "warnings": "The optimiser's points go through the program's interface for dynamics, which can warn of a trajectory's energy whenever the search jumps to an unrelated structure. A real change of electronic state at a given structure shows against its single point, and is then listed as a doubt."}, "known_errors": ["This sort of step hasn't been checked against measurements. Where 17 of our saddles' energies from the gas were set against experiments, mostly for small molecules on silicon and metals, r²SCAN+rVV10 was off by 0.38 eV on average (70% of their mean size), and too low in 16. On the same structures the error was 0.30 eV (55%) in rev-vdW-DF2, 0.28 eV (51%) in RPBE.", "In 94 random steps of this kind, a second search with two to four times the tries found a path more than 0.1 eV lower, or one with no barrier, in 6, where barriers averaged 1.0 eV. Six slower ones hadn't ended, and neither search can find a mechanism that wasn't among its routes.", "On our structures, mostly of non-metals, VASP's single points repeated 133 of r²SCAN+rVV10's barriers to 0.008 eV on average (1% of their mean size), and 159 reaction energies to 0.012 eV (1%). A finer k-mesh moved such values by under 0.01 eV on average (under 1%), and by 0.17 eV at most.", "Energies are electronic ones, extrapolated to no smearing, with no zero-point, thermal or entropy terms and no spin–orbit coupling. They hold for this slab and coverage, and the slab's size wasn't varied for this case."], "doubts": ["Some of these results are doubtful; see the notes after them."], "reacting_bonds": {"site_and_mechanism": "the two atoms leave together", "bonds_to_form": ["N118–N120"], "bonds_to_break": ["N118–In6", "N118–In7", "N118–In10", "N120–In4", "N120–In6", "N120–In8"]}, "outcome": "One saddle was found on the path.", "values": [{"quantity": "barrier", "definition": "The energy of the saddle less that of the surface before the step. The path itself starts 0.04 eV above the latter, and no barrier between those two was calculated.", "eV": {"r²SCAN+rVV10": 1.95, "HSE06-D3(BJ)": 2.12, "rev-vdW-DF2": 1.66, "RPBE": 1.75}, "agreement": "The slab's 3 methods with dispersion span 0.46 eV, or 24% of r²SCAN+rVV10's value.", "zero_point_term_to_add_eV": {"r²SCAN+rVV10": -0.05}}, {"quantity": "reverse barrier", "definition": "The energy of the saddle less that of the path's end.", "eV": {"r²SCAN+rVV10": 4.58, "HSE06-D3(BJ)": 5.13, "rev-vdW-DF2": 4.68, "RPBE": 4.94}, "agreement": "The slab's 3 methods with dispersion span 0.55 eV, or 12% of r²SCAN+rVV10's value.", "zero_point_term_to_add_eV": {"r²SCAN+rVV10": -0.04}}, {"quantity": "reaction energy", "definition": "The energy of the products apart less that of the surface before the step. It's negative where the step releases energy. The surface after was relaxed from this path's end, and may not be in its lowest form.", "eV": {"r²SCAN+rVV10": -2.4, "HSE06-D3(BJ)": -2.77, "rev-vdW-DF2": -2.87, "RPBE": -3.28}, "agreement": "The slab's 3 methods with dispersion agree on the sign, and span 0.47 eV, or 20% of r²SCAN+rVV10's value. RPBE, without dispersion, has the same sign as r²SCAN+rVV10.", "zero_point_term_to_add_eV": {"r²SCAN+rVV10": -0.04}}, {"quantity": "reaction energy before anything leaves", "definition": "The energy of the path's end less that of the surface before the step.", "eV": {"r²SCAN+rVV10": -2.63, "HSE06-D3(BJ)": -3.0, "rev-vdW-DF2": -3.01, "RPBE": -3.19}, "agreement": "The slab's 3 methods with dispersion agree on the sign, and span 0.38 eV, or 14% of r²SCAN+rVV10's value. RPBE, without dispersion, has the same sign as r²SCAN+rVV10.", "zero_point_term_to_add_eV": {"r²SCAN+rVV10": -0.01}}, {"quantity": "desorption energy of what leaves", "definition": "The energy of the products apart less that of the path's end. It includes the surface's relaxation afterwards, and no barrier to it was searched for.", "eV": {"r²SCAN+rVV10": 0.23, "HSE06-D3(BJ)": 0.23, "rev-vdW-DF2": 0.15, "RPBE": -0.08}, "agreement": "The slab's 3 methods with dispersion agree on the sign, and span 0.08 eV, or 35% of r²SCAN+rVV10's value. RPBE, without dispersion, has the opposite sign to r²SCAN+rVV10.", "zero_point_term_to_add_eV": {"r²SCAN+rVV10": -0.03}}], "rate_constants": {"about": "log₁₀ of rates in s⁻¹ over one saddle at one site, by harmonic transition-state theory. Each takes its method's energies, and r²SCAN+rVV10's quantum vibrations of the atoms that the zero-point terms cover, with those under 50 cm⁻¹ raised to that. The spread is that of the methods with dispersion. It isn't the whole error, since tunnelling, other paths, anharmonic motion and the other atoms' entropy are left out. None is given where a barrier is too low for the theory, or from a molecule that the method binds by under 3kT. They haven't been checked against measurements, and aren't rates of growth or etching.", "tables": [{"of": "From the surface before the step over the saddle.", "rates": [{"celsius": 400, "log10_per_second": {"r²SCAN+rVV10": -0.6, "HSE06-D3(BJ)": -1.9, "rev-vdW-DF2": 1.6, "RPBE": 1.0}, "spread_in_decades": 3.5}, {"celsius": 550, "log10_per_second": {"r²SCAN+rVV10": 2.1, "HSE06-D3(BJ)": 1.0, "rev-vdW-DF2": 3.8, "RPBE": 3.3}, "spread_in_decades": 2.8}, {"celsius": 700, "log10_per_second": {"r²SCAN+rVV10": 3.9, "HSE06-D3(BJ)": 3.0, "rev-vdW-DF2": 5.4, "RPBE": 5.0}, "spread_in_decades": 2.4}]}, {"of": "Backwards from the path's end over the saddle. The molecule can desorb instead, so this doesn't rank gases by how readily they react.", "rates": [{"celsius": 400, "log10_per_second": {"r²SCAN+rVV10": -24.2, "HSE06-D3(BJ)": -28.3, "rev-vdW-DF2": null, "RPBE": null}}]}]}, "notes": ["HSE06-D3(BJ)'s values are less sure, since the program warned of the saddle (gap may close).", "In HSE06-D3(BJ) the total moment of the surface before the step doesn't fit the number of electrons, since levels are partly filled over the k-points. A state with a gap may lie lower in that method."], "states": {"about": "All of these are r²SCAN+rVV10's, unless a key names another method. An atom's number is its place in the cell, and a bonded neighbour is any atom within about 1.3 times the sum of the covalent radii, which at a saddle can be a mere contact. Energies count from the surface before the step, with any arriving gas far away. An imaginary wavenumber is from DFT's curvature along a direction that the optimiser's model gave, so its size is a lower limit. Stiff vibrations are the harmonic ones above 1300 cm⁻¹, of the atoms around the reacting bonds alone. Atoms' moments are Hirshfeld's. A slab's gap and edges are those of the whole thin slab at its k-points, surface states and underside included, so they aren't the material's own. Those points omit Γ, so they can overstate even the slab's gap, and serve only to compare states. Where a molecule has no bound empty level, its LUMO is a state of its box. The dipole is the whole cell's, and is positive where its positive end is on top.", "in_order": [{"state": "the surface before the step", "is": "a minimum", "energy_eV": 0.0, "lengths_Å": {"N118–N120": 3.64, "N118–In6": 2.22, "N118–In7": 2.15, "N118–In10": 2.16, "N120–In4": 2.19, "N120–In6": 2.31, "N120–In8": 2.2}, "bonded_neighbours_Å": {"In4": "N16 2.18, N120 2.19, N18 2.19, N14 2.22", "In6": "N20 2.22, N118 2.22, N120 2.31, N17 2.32, N16 2.38", "In7": "N118 2.15, N17 2.18, N22 2.22, N19 2.27", "In8": "N20 2.13, N21 2.13, N18 2.19, N120 2.20", "In10": "N118 2.16, N20 2.17, N22 2.19, N24 2.25", "N118": "In7 2.15, In10 2.16, In6 2.22", "N120": "In4 2.19, In8 2.20, In6 2.31"}, "bader_charges_e": {"In4": 1.5, "In6": 1.56, "In7": 1.46, "In8": 1.5, "In10": 1.47, "N118": -1.32, "N120": -1.05}, "moments_muB": {"cell": 1.0, "N120": 0.8}, "gap_eV": {"r²SCAN+rVV10": 0.0, "HSE06-D3(BJ)": 0.0}, "dipole_e_Å": 1.4}, {"state": "the path's start", "is": "a minimum", "energy_eV": 0.04, "lengths_Å": {"N118–N120": 3.63, "N118–In6": 2.3, "N118–In7": 2.2, "N118–In10": 2.21, "N120–In4": 2.19, "N120–In6": 2.28, "N120–In8": 2.2}}, {"state": "the saddle", "is": "a saddle", "energy_eV": 1.95, "lengths_Å": {"N118–N120": 2.14, "N118–In6": 2.22, "N118–In7": 3.72, "N118–In10": 2.22, "N120–In4": 2.42, "N120–In6": 2.24, "N120–In8": 2.15}, "angles_deg": {"In6–N118–N120": 62, "In7–N118–N120": 132, "In10–N118–N120": 114, "In4–N120–N118": 148, "In6–N120–N118": 61, "In8–N120–N118": 96}, "imaginary_wavenumber_per_cm": 502, "bonded_neighbours_Å": {"In4": "N18 2.19, N16 2.20, N14 2.32, N120 2.42", "In6": "N20 2.19, N16 2.21, N118 2.22, N17 2.23, N120 2.24", "In7": "N17 2.12, N22 2.12, N19 2.14", "In8": "N21 2.13, N120 2.15, N20 2.18, N18 2.20", "In10": "N20 2.14, N118 2.22, N24 2.22, N22 2.22", "N118": "In10 2.22, In6 2.22", "N120": "In8 2.15, In6 2.24, In4 2.42"}, "bader_charges_e": {"In4": 1.28, "In6": 1.59, "In7": 1.38, "In8": 1.5, "In10": 1.44, "N118": -0.79, "N120": -1.01}, "moments_muB": {"cell": 2.0, "N118": 1.04, "N120": 0.27, "In4": 0.23}, "gap_eV": {"r²SCAN+rVV10": 0.24, "HSE06-D3(BJ)": 0.32}, "dipole_e_Å": 1.4}, {"state": "the path's end", "is": "a minimum", "energy_eV": -2.63, "lengths_Å": {"N118–N120": 1.09, "N118–In6": 5.74, "N118–In7": 6.53, "N118–In10": 4.74, "N120–In4": 4.47, "N120–In6": 4.81, "N120–In8": 2.79}, "stiff_vibrations_per_cm": [2398], "bonded_neighbours_Å": {"In4": "N14 2.29, N16 2.30, N18 2.30", "In6": "N16 2.10, N20 2.11, N17 2.13", "In7": "N22 2.20, N17 2.21, N19 2.22", "In8": "N21 2.07, N20 2.10, N18 2.11", "In10": "N22 2.23, N20 2.24, N24 2.25", "N118": "N120 1.09", "N120": "N118 1.09"}, "bader_charges_e": {"In4": 0.72, "In6": 1.41, "In7": 0.98, "In8": 1.49, "In10": 0.89, "N118": 0.08, "N120": -0.12}, "moments_muB": {"cell": 0.0, "In7": -0.35, "In10": 0.25}, "gap_eV": {"r²SCAN+rVV10": 0.27, "HSE06-D3(BJ)": 0.36}, "dipole_e_Å": 1.58}, {"state": "the surface after the step", "is": "a minimum", "bonded_neighbours_Å": {"In4": "N14 2.29, N16 2.30, N18 2.30", "In6": "N16 2.10, N20 2.11, N17 2.12", "In7": "N22 2.20, N17 2.22, N19 2.23", "In8": "N21 2.07, N20 2.10, N18 2.11", "In10": "N22 2.22, N20 2.24, N24 2.25"}, "bader_charges_e": {"In4": 0.73, "In6": 1.41, "In7": 0.97, "In8": 1.41, "In10": 0.91}, "moments_muB": {"cell": 0.0, "In7": -0.34, "In10": 0.28}, "gap_eV": {"r²SCAN+rVV10": 0.29, "HSE06-D3(BJ)": 0.39}, "band_edges_from_the_vacuum_eV": {"r²SCAN+rVV10": {"highest_filled": -4.22, "lowest_empty": -3.93}, "HSE06-D3(BJ)": {"highest_filled": -4.15, "lowest_empty": -3.76}}, "dipole_e_Å": 1.5}, {"state": "the leaving gas", "is": "a molecule of N₂", "lengths_Å": {"N118–N120": 1.09}, "stiff_vibrations_per_cm": [2430], "bonded_neighbours_Å": {"N118": "N120 1.09", "N120": "N118 1.09"}, "bader_charges_e": {"N118": 0.0, "N120": 0.0}, "homo_lumo_gap_eV": {"r²SCAN+rVV10": 9.16, "HSE06-D3(BJ)": 10.84}}]}, "structures": {"about": "Positions in Å of the reacting groups and the atoms that hold them, with the vacuum along +z. The slab is periodic in its plane, so two bonded atoms may be printed a cell apart. The minima and saddles are r²SCAN+rVV10's.", "the path's start": "In4 6.98 1.92 17.37; In6 4.16 3.66 17.56; In7 1.22 5.37 17.37; In8 7.07 5.13 17.27; In10 4.05 6.94 17.34; N14 8.14 0.14 16.75; N16 4.91 1.66 16.71; N17 2.10 3.56 16.57; N18 8.23 3.46 16.46; N19 -0.93 5.45 16.84; N20 5.09 5.30 16.43; N21 8.11 6.86 16.60; N22 2.08 7.17 16.46; N24 5.19 8.76 16.85; N118 3.06 5.40 18.58; N120 6.20 3.58 18.57", "the saddle": "In4 6.96 1.98 17.57; In6 4.21 3.62 17.34; In7 1.05 5.37 17.11; In8 7.01 5.19 17.23; In10 4.23 6.87 17.43; N14 8.14 0.15 16.77; N16 4.96 1.63 16.71; N17 2.09 3.59 16.65; N18 8.16 3.47 16.50; N19 -1.06 5.44 16.76; N20 5.07 5.30 16.25; N21 8.09 6.91 16.57; N22 2.16 7.12 16.67; N24 5.21 8.77 16.83; N118 4.31 5.21 18.89; N120 6.00 3.93 18.64", "the path's end": "In4 7.11 1.72 17.76; In6 4.08 3.46 17.00; In7 1.00 5.38 17.52; In8 7.12 5.27 16.95; In10 4.12 7.08 17.61; N14 8.19 0.05 16.61; N16 5.06 1.62 16.73; N17 2.00 3.63 16.61; N18 8.11 3.45 16.61; N19 -1.08 5.46 16.72; N20 5.04 5.30 16.61; N21 8.13 7.01 16.47; N22 2.12 7.04 16.61; N24 5.26 8.81 16.72; N118 7.59 6.11 20.69; N120 7.36 5.75 19.69"}, "notes_on_the_results": {"doubts": ["The total spin changes between the saddle and the path's end. The crossing between the spin states wasn't calculated, and may lie higher or slow the step."]}, "run_times": ["relaxations with the learned potential PET-MAD and D3(BJ) (120 atoms): 31 s on 8 vCPUs (Intel Xeon).", "search for the step's paths with the learned potential PET-MAD and D3(BJ) (120 atoms): 736 s on 16 vCPUs (AMD EPYC).", "r²SCAN+rVV10 relaxation in our DFT code, with the learned potential PET-MAD choosing the steps, 3 runs (118 to 120 atoms): 226 to 528 s each on 16 vCPUs (AMD EPYC).", "r²SCAN+rVV10 single point in our DFT code, with a search for lower electronic states, 6 runs (118 to 120 atoms): 426 to 1,087 s each on 16 vCPUs (AMD EPYC, Intel Xeon).", "r²SCAN+rVV10 search for saddles and their ends in our DFT code, with the learned potential PET-MAD choosing the steps (120 atoms): 7,660 s on 16 vCPUs (Intel Xeon).", "r²SCAN+rVV10 relaxation of a molecule in our DFT code, with the learned potential PET-MAD choosing the steps (2 atoms): 22 s on 8 vCPUs (AMD EPYC 9755).", "r²SCAN+rVV10 single point of a molecule in our DFT code, with a search for lower electronic states (2 atoms): 26 s on 8 vCPUs (AMD EPYC 9755).", "rev-vdW-DF2 single point of a molecule in our DFT code, with a search for lower electronic states (2 atoms): 29 s on 8 vCPUs (AMD EPYC 9755).", "RPBE single point of a molecule in our DFT code, with a search for lower electronic states (2 atoms): 15 s on 8 vCPUs (AMD EPYC 9755).", "HSE06-D3(BJ) single point of a molecule in our DFT code, with a search for lower electronic states (2 atoms): 18 s on 8 vCPUs (Intel Xeon).", "rev-vdW-DF2 single point in our DFT code, with a search for lower electronic states (120 atoms): 566 s on 16 vCPUs (Intel Xeon).", "RPBE single point in our DFT code, with a search for lower electronic states (120 atoms): 252 s on 16 vCPUs (AMD EPYC).", "HSE06-D3(BJ) single point in our DFT code, with a search for lower electronic states (120 atoms): 1,186 s on 32 vCPUs (AMD EPYC).", "rev-vdW-DF2 single points on 3 structures in our DFT code, with a search for lower electronic states (120 atoms): 858 s on 16 vCPUs (AMD EPYC).", "RPBE single points on 3 structures in our DFT code, with a search for lower electronic states (120 atoms): 698 s on 16 vCPUs (AMD EPYC).", "HSE06-D3(BJ) single points on 3 structures in our DFT code, with a search for lower electronic states (120 atoms): 4,150 s on 32 vCPUs (Intel Xeon).", "r²SCAN+rVV10 force constants by finite differences in our DFT code, 4 runs (118 to 120 atoms): 5,053 to 13,067 s each on 16 vCPUs (AMD EPYC, Intel Xeon).", "r²SCAN+rVV10 force constants by finite differences in our DFT code (2 atoms): 50 s on 8 vCPUs (Intel Xeon)."]}